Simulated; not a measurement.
{"formula": "SrHgNpBr6", "space_group": "P312", "property": "relaxed structure and formation energy", "method": {"name": "r²SCAN+rVV10", "program": "dft", "known_error": "On compounds of Pa to Cm in our tests, with or without rVV10, it missed over 50 measured formation enthalpies by 0.07 to 0.08 eV per atom and 147 volumes by 2.2% on average."}, "notes": ["The values with spin–orbit coupling rest on a further run, with no atom moved and the spins started along c. All the others leave it out. With Pa to Cm we haven't tested the coupling's effect on the formation energy against measurement, and it can differ much between functionals and between programs.", "The hull is built from a list of measured and predicted phases of these elements, in the same method. Most of those were relaxed by a learned potential and then loosely by DFT, which in a few left the potential's cell as it was.", "In our tests the cohesive energies of Th to Cm missed by up to 1 eV per atom.", "Our list of phases has no other structure of this formula, so none was compared.", "A partly filled 5f shell has several states in r²SCAN, and a calculation can end in one that is up to 0.1 eV per atom above the lowest, with another gap and another ranking of the magnetic orders.", "The moments on neptunium are the spins alone, without the orbital moment, which opposes the spin and is usually as large or larger. The real moments on neptunium, and their order, may be quite different, or they may vanish.", "Neptunium has no stable isotope, so this crystal is radioactive.", "r²SCAN+rVV10 can choose the wrong magnetic order, or give one to a crystal that really has none."], "caution": "Some of these results are doubtful; see the notes after them.", "structure": {"cell": {"a": 7.676, "c": 6.952}, "sites": [["Sr", "1a", 0, 0, 0], ["Hg", "1d", "1/3", "2/3", 0.5], ["Np", "1e", "2/3", "1/3", 0], ["Br", "6l", 0.3597, 0.055, 0.7658]], "relaxed_in": "r²SCAN+rVV10", "before_relaxation": {"source": "a calculated one from the Alexandria database", "space_group": "P312", "cell": {"a": 7.667, "c": 8.793}, "sites": [["Sr", "1a", 0, 0, 0], ["Hg", "1d", "1/3", "2/3", 0.5], ["Np", "1e", "2/3", "1/3", 0], ["Br", "6l", 0.3623, 0.0461, 0.8163]]}}, "values": {"formation_energy_eV_per_atom": -1.618, "energy_above_hull_meV_per_atom": 167, "cohesive_energy_eV_per_atom": 3.45, "band_gap_eV": 0.44, "gap_is_direct": false, "least_direct_gap_eV": 0.65, "density_g_per_cm3": 4.7, "volume_Å3_per_atom": 39.41, "magnetic_order": "ferromagnetic", "kind_of_order_is_decided_in_this_method": false, "net_moment_μB_per_formula_unit": 3.0, "formation_energy_with_spin_orbit_eV_per_atom": -1.602, "band_gap_with_spin_orbit_eV": 0.37, "dimensions_of_bonding": 3, "is_polar": false, "nearest_neighbours_Å": {"Np–Br": 2.78, "Sr–Br": 3.05, "Hg–Br": 3.43}, "neighbours": {"Sr": "6 Br at 3.05 Å [SrBr₆ octahedron, angles 77 to 97°]", "Hg": "6 Br at 3.43 Å [HgBr₆ octahedron, angles 82 to 94°]", "Np": "6 Br at 2.78 Å [NpBr₆ octahedron, angles 86 to 97°]", "Br": "1 Np at 2.78 Å, 1 Sr at 3.05 Å and 1 Hg at 3.43 Å"}, "lowest_mixture_of_other_formulas": [{"formula": "NpBr3", "space_group": "P6_3/m", "share_of_atoms": 0.444, "formation_energy_eV_per_atom": -1.952, "structure_is_from": "the Materials Project"}, {"formula": "SrBr2", "space_group": "P4/n", "share_of_atoms": 0.333, "formation_energy_eV_per_atom": -2.424, "structure_is_from": "the Materials Project"}, {"formula": "HgBr", "space_group": "I4/mmm", "share_of_atoms": 0.222, "formation_energy_eV_per_atom": -0.492, "structure_is_from": "the Materials Project"}], "energy_above_that_mixture_meV_per_atom": 167}, "notes_on_the_results": {"notes": ["DFT reaches this structure both by itself and after a learned potential has taken the relaxation's first steps. No distortion of lower symmetry was looked for, except any that an order of spins or orbitals brings, so the crystal may be unstable against one.", "Another state ties with parallel spins, which are shown by convention.", "The lowest orders that were compared lie within 1 meV per magnetic atom of each other, so in this method the crystal would order only below about 10 K, if at all, unless other pairs of spins couple more strongly.", "The crystal's relaxation moved far from the starting structure.", "Through its 6 Br, Sr shares edges with 3 Np, and corners with 6 Hg. Through its 6 Br, Hg shares corners with 6 Sr and 6 Np. Through its 6 Br, Np shares edges with 3 Sr, and corners with 6 Hg.", "The crystal's strongest bonds, judged by their lengths, formed layers before its relaxation, and now form a three-dimensional network. A bond that joins them, Hg–Br, has shortened from 3.95 to 3.43 Å.", "The formation energy is relative to fcc Sr (ferromagnetic in r²SCAN+rVV10, unlike the real metal; the moments lower that metal by about 8 meV per Sr atom), solid Hg, α-Np and solid Br₂.", "The magnetic order is undecided, since the lowest states are too close to rank with confidence.", "The gap depends on the order: in r²SCAN+rVV10 and on the same k-points, another state, with opposed spins and no net moment, has a gap that is 0.07 eV wider.", "The band gap runs from the top of the valence bands at A in the minority spin to the bottom of the conduction bands at a point near k = (0.67, −0.33, 0.2) in the other. The least direct gap within one spin lies at a point near k = (0.1, 0.05, 0.46). r²SCAN puts the filled 5f levels of neptunium too high and the empty ones too low, so the real gap may be much wider than r²SCAN's, as it was by 1.5 to 2 eV in our tests of three dioxides. Here k is in the reciprocal axes of the conventional cell.", "Spin–orbit coupling changes the gap by at most a third, and on average narrows the direct gaps by under a third of the least one, so the bands are taken not to be inverted by it."]}, "run_times": {"relaxation_and_ground_state": ["The learned potential PET-OMat, first guess at the structure, which DFT may not use (9 atoms): 8 s on 4 vCPUs (AMD EPYC).", "r²SCAN+rVV10 single point, 6 runs (9 atoms, spin-polarised): from 68 s (96 k-points, light settings) to 2.6 min (3×3×3 k-mesh) on 4 vCPUs (Intel Xeon), summing to 11 min.", "r²SCAN+rVV10 single point, 9 runs (spin-polarised): from 26 s (18 atoms, 48 k-points, light settings) to 76 s (18 atoms, 50 k-points, light settings) on 16 vCPUs, summing to 7.0 min.", "r²SCAN+rVV10 relaxation, 6 runs (spin-polarised): from 34 s (9 atoms, 80 k-points, 2 steps) to 4.0 min (9 atoms, 3×3×3 k-mesh, 18 steps) on 16 vCPUs, summing to 9.5 min.", "r²SCAN+rVV10 single point with band energies, 4 runs (9 atoms, spin-polarised): from 44 s (4×4×4 k-mesh, bands at 16 k-points) to 89 s (150 k-points, bands at 27 k-points) on 16 vCPUs (Intel Xeon), summing to 3.8 min.", "r²SCAN+rVV10+SOC single point with band energies, 2 runs (9 atoms, 4×4×4 k-mesh): 75 s (bands at 16 k-points) and 4.9 min (with a search for the band edges over many further k-points) on 16 vCPUs.", "Together these used 7.8 vCPU-hours."]}}